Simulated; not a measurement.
{"material": "amorphous Si₀.₉Y₀.₁O₁.₉₅ on monolayer WS₂", "family": "amorphous insulators on monolayer channels", "design": {"channel": "WS2", "host": "Si", "guest": "Y", "share": 0.1, "nitrogen": 0}, "what": "band alignment of amorphous Si₀.₉Y₀.₁O₁.₉₅ and monolayer WS₂, as the mean of 16 stacks", "method": "A stack is periodic, with one perfect trigonal prismatic sheet of 12 formula units between the two faces of a film of the insulator. The film was melted and quenched alone by the learned potential PET-MAD, with every mass set to 25 u, and four hydrogens on each face, which extra anions balance (two H₂O in an oxide). Restraints kept it within 21 Å, the anions apart, and each hydrogen on an anion near its face. That potential, with D3's dispersion, laid the sheet on the film and set the stack's height. Then r²SCAN+rVV10 relaxed its atoms for up to about eight steps at Γ, and r²SCAN at one other k-point lined up the sheet and the film's middle by the potentials at their atoms. The insulator's edges are medians over 6 cells of the glass alone, which PET-MAD quenched and r²SCAN relaxed. They are from PBE0 with 1/ε∞ of exact exchange, in one snapshot of PET-MAD's zero-point and 300 K vibrations. The sheet is cut from the 2H crystal, as r²SCAN+rVV10 relaxes that. Its edges are the free sheet's in HSE06, each moved as spin–orbit coupling moves r²SCAN's. The code is our DFT code, but for the crystal, the spin–orbit shifts and the glass's ε∞, which are VASP's. The optical permittivity is from r²SCAN in VASP.", "check_against_measurements": {"summary": "This method failed its check, against 20 barriers for holes by photoemission on MoS₂ and WS₂ of one or more layers. A change of insulator was 1.31 eV off (root mean square), where 0.5 was allowed and predicting no change gives 1.28. The values were 1.0 eV off, and the worst, one each of TiO₂ and ZnO, 2.5 eV. Three changes of channel on silica were 0.95 eV off, against 0.57. Six conduction edges by internal photoemission were from 0.4 eV too low to 1.4 eV too high. These figures are from before hydrogen was tethered to the anions in the melt. The channel's gap, which the barrier for electrons subtracts, is unchecked, as are the density, the permittivity and the bonds.", "properties": {}}, "caveats": ["The barriers rest on the dipoles of the film's faces, which the potential and the assumed amount of hydrogen set, and the standard errors leave that out. The potential feels no long-range field, and nothing keeps a film unpolarised. So a stack's barriers are for the film's middle, between faces whose own can differ by 2 eV. An insulator that is grown on a sheet may meet it quite differently, and its screening of the sheet's gap isn't included.", "A stack has a gap if r²SCAN gives it over 0.3 eV at its one k-point. The others are averaged in, and the mean is unsound if they are the majority.", "By our own rule, a cell is partly crystallised if its cations' strongest Bragg peak is over half a perfect crystal's. Glassy ones have 0.15 to 0.4 of it, and some lie between.", "The hybrid's gaps of these glasses can miss those of real films by about 2 eV either way. Silica's is 9.9 eV against a measured 8.9 (Afanas'ev and Stesmans, 2000).", "The quick quench leaves defects in some films, such as molecules of water, or silicon with under four anions."], "against_photoemission": "This very pair wasn't compared. In the check's SiO₂ on monolayer WS₂, the barrier for holes is 0.97 eV above one group's measured value. In the check's SiO₂ on multilayer WS₂, the insulator's conduction edge over the channel's valence edge is 0.59 eV above one group's measured value, and the barrier for holes is 0.85 eV above one group's measured value. This design may miss by another amount.", "percent_of_stacks_with_a_gap": 100.0, "channel_gap_ev": 2.09, "values": {"electron_barrier_ev": 2.53, "hole_barrier_ev": 4.235, "insulator_gap_ev": 8.855, "density_g_cm3": 2.461, "optical_permittivity": 2.251}, "standard_errors_of_sampling": {"electron_barrier_ev": 0.282, "hole_barrier_ev": 0.222, "insulator_gap_ev": 0.331, "density_g_cm3": 0.036, "optical_permittivity": 0.026}, "standard_deviation_between_stacks_ev": 0.593, "with_the_glass_edges_from": {"r2scan": {"electron_barrier_ev": 1.501, "hole_barrier_ev": 1.834}, "hse06": {"electron_barrier_ev": 1.759, "hole_barrier_ev": 2.672}, "dielectric_dependent_pbe0_at_rest": {"electron_barrier_ev": 2.717, "hole_barrier_ev": 4.345}}, "partly_crystallised_but_counted_with_the_rest": {"stacks": "0 of 16", "cells_of_the_glass": "0 of 6"}, "estimate_for_four_sheets": {"how": "No such stack was calculated. Four free sheets' edges are placed by the potentials at their outermost sheet's atoms, in the monolayer's line-up. They are from a 6×6 k-mesh, which can widen the gap by about 0.1 eV.", "electron_barrier_ev": 2.565, "hole_barrier_ev": 4.616, "channel_gap_ev": 1.674}, "definitions": "The barrier for holes is the channel's valence edge less the insulator's, and that for electrons is the insulator's conduction edge less the channel's. By our own rule, the glass's valence edge passes over one filled level for every 20 anions, which in oxides usually puts it 0.2 to 0.7 eV under the highest, and with nitrogen can put it further. Its conduction edge passes over up to as many empty levels that are spread over fewer than ten atoms.", "run_times": ["r²SCAN and HSE06 on the channel in our DFT code, 2 runs (3 to 12 atoms): 22 to 28 s each on 16 vCPUs (AMD EPYC, Intel Xeon).", "melt, quench and vibrations of the glass with PET-MAD, 6 runs (115 atoms): 2,351 to 2,452 s each on 4 vCPUs (AMD EPYC).", "r²SCAN relaxation of the glass in our DFT code, 6 runs (115 atoms): 103 to 440 s each on 16 vCPUs (AMD EPYC).", "levels of the glass in our DFT code, once with HSE06 and twice with dielectric-dependent PBE0, 6 runs (115 atoms): 226 to 365 s each on 16 vCPUs (AMD EPYC).", "melt and quench of the film with PET-MAD, 16 runs (136 atoms): 874 to 1,687 s each on 4 vCPUs (AMD EPYC, Intel Xeon).", "relaxation of the sheet on the film with PET-MAD and D3, 16 runs (172 atoms): 528 to 1,140 s each on 4 vCPUs (AMD EPYC).", "r²SCAN+rVV10 relaxation of the stack in our DFT code, 16 runs (172 atoms): 67 to 149 s each on 16 vCPUs (AMD EPYC, Intel Xeon)."]}